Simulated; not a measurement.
{"formula": "Cs2NaSmF6", "space_group": "Fm-3m", "property": "effective masses", "method": {"name": "r²SCAN without spin–orbit coupling or phonons, as the bare bands' conductivity masses, averaged over each edge's carriers at 300 K", "program": "Our DFT code and BoltzTraP2 26.3.1"}, "notes": ["The distance to the next band is the least at one k-point, among the states within 0.1 eV of the edge.", "Real 4f levels, which are left out, can lie within the gap, and then take the place of a band edge.", "The remaining notes are on the crystal's structure and ground state.", "Sm is calculated as trivalent, with its 4f electrons held in the core, so their moment and levels are left out. Its PAW file is pslibrary's, regenerated with an added f projector that was set by agreement with VASP.", "Sm's empty 4f level may really lie below the conduction band, and narrow the gap.", "The gap in r²SCAN is usually too narrow, unless a real 4f level lies inside it."], "caution": "Some of these results are doubtful; see the notes after them.", "structure": {"cell": {"a": 9.122}, "sites": [["Cs", "8c", 0.25, 0.25, 0.25], ["Na", "4a", 0, 0, 0], ["Sm", "4b", 0.5, 0.5, 0.5], ["F", "24e", 0.2545, 0, 0]], "relaxed_in": "r²SCAN", "starting_structure": "a calculated one from the Open Quantum Materials Database"}, "values": {"electron_mass_mₑ": 0.47, "electron_density_of_states_mass_mₑ": 0.46, "effective_density_of_conduction_states_at_300_K_per_cm3": 7.9e+18, "conduction_bottom_at": "Γ", "distance_to_the_next_conduction_band_eV": 0.71, "hole_mass_mₑ": 14, "hole_density_of_states_mass_mₑ": 40, "effective_density_of_valence_states_at_300_K_per_cm3": 6.4e+21, "valence_top_at": "Γ", "distance_to_the_next_valence_band_eV": 0.0}, "ground_state": {"method": "r²SCAN", "program": "our DFT code", "energy_above_hull_meV_per_atom": 0, "magnetic_order_without_4f_moments": "none"}, "notes_on_the_results": {"notes": ["Two bands meet at the valence top, to within 5 meV."], "on_the_method": {"known_error": "We have no test on bands as narrow as its holes', whose masses depend strongly on the functional, and whose real carriers often hop as small polarons."}}, "run_times": {"this_property": ["Our DFT code, r²SCAN single point with band energies, 3 runs (10 atoms, 4×4×4 k-mesh): from 5 s (bands at 1 k-point) to 23 s (bands at 108 k-points) on 4 vCPUs (Intel Xeon), summing to 37 s.", "Our DFT code, r²SCAN single point with band energies, 3 runs (10 atoms, 4×4×4 k-mesh): from 7 s (bands at 172 k-points) to 22 s (bands at 320 k-points) on 16 vCPUs (Intel Xeon), summing to 39 s.", "BoltzTraP2, band interpolation and Boltzmann transport (10 atoms, 13 bands, 272 irreducible k-points): 8 s on 4 vCPUs (AMD EPYC).", "Together these used 13 vCPU-minutes."]}}